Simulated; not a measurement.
{"formula": "CsY5S8", "space_group": "C2/m", "property": "band gap under pressure", "method": {"name": "r²SCAN+rVV10, from cells of slightly less and more volume with the shape and atoms relaxed, at 0 K", "program": "dft", "known_error": "In our tests of r²SCAN on nine mostly stiff crystals without moments, the gap's dE/d ln V was on average 1.0 eV from the measured one and its dE/dP 7 meV per GPa, though a soft crystal's error per GPa can be many times that."}, "notes": ["The remaining notes are on the crystal's structure and ground state.", "The gap in r²SCAN+rVV10 is typically 20 to 30% too narrow, by our tests."], "structure": {"cell": {"a": 20.308, "b": 3.985, "c": 9.593, "beta": 103.62}, "sites": [["Cs", "2a", 0, 0, 0], ["Y", "2d", 0, 0.5, 0.5], ["Y", "4i", 0.1563, 0, 0.4466], ["Y", "4i", 0.2012, 0, 0.8407], ["S", "4i", 0.0781, 0, 0.6453], ["S", "4i", 0.273, 0, 0.3557], ["S", "4i", 0.3294, 0, 0.0022], ["S", "4i", 0.4179, 0, 0.6898]], "relaxed_in": "r²SCAN+rVV10", "starting_structure": "a calculated one from the Alexandria database"}, "values": {"gap_slope_with_pressure_meV_per_GPa": -40.3, "gap_slope_with_log_volume_eV": 1.63, "least_direct_gap_slope_with_log_volume_eV": 3.12, "hydrostatic_bulk_modulus_GPa": 40.4}, "ground_state": {"method": "r²SCAN+rVV10", "program": "dft", "energy_above_hull_meV_per_atom": 21, "band_gap_eV": 2.54, "magnetic_order": "none"}, "notes_on_the_results": {"notes": ["With 2% less and more volume (steps of 0.02 in ln V), and the shape and atoms relaxed, the pressure changes by +0.85 and −0.77 GPa, which is a bulk modulus of 40.4 GPa. Each 1% of volume changes a by 0.24%, b by 0.22% and c by 0.63%, and the angles too.", "The r²SCAN+rVV10 gap changes by −33 meV when squeezed and by +32 meV when stretched, so dE/d ln V is 1.63 eV and dE/dP is −40.3 meV per GPa.", "The least direct gap changes by −65 meV when squeezed and by +59 meV when stretched, so its dE/d ln V is 3.12 eV and its dE/dP is −77.3 meV per GPa."]}, "run_times": {"this_property": ["r²SCAN+rVV10 relaxation in a fixed cell, 7 runs (14 atoms, 120 k-points): from 13 s (3 steps) to 35 s (5 steps) on 16 vCPUs (Intel Xeon), summing to 2.8 min.", "r²SCAN+rVV10 single point with band energies, 3 runs (14 atoms, 24 k-points, bands at 37 k-points): 5 to 8 s each on 16 vCPUs (Intel Xeon), summing to 21 s.", "Together these used 51 vCPU-minutes."]}}